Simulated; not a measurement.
{"formula": "Pt2AlO6", "space_group": "Pnnm", "property": "Bader charges", "method": {"name": "r²SCAN, with Bader's analysis of the density", "program": "our DFT code", "known_error": "In our tests on over 100 crystals, our DFT code's and VASP's mean charges of an element differed by 0.01 e in the median, and by about 0.3 e at most, in perchlorates, where our DFT code's match a calculation with all the electrons."}, "notes": ["A Bader charge is not an oxidation state: in a salt it's usually smaller, and in an alloy it also counts how the atoms share the space.", "Our own script averages the atoms' charges, and gives any maximum of the density on a bond between two like atoms of a non-metal or metalloid to those atoms.", "Electrons between the atoms, as in an electride, count as an atom's unless the density has a maximum there.", "The values leave out spin–orbit coupling.", "The remaining notes are on the crystal's structure and ground state.", "Without a U, r²SCAN can turn an insulating oxide or halide with moments into a metal.", "r²SCAN can give a metal moments that are too large, or that the real one lacks, and can choose the wrong order."], "structure": {"cell": {"a": 4.303, "b": 5.029, "c": 8.646}, "sites": [["Pt", "4e", 0, 0, 0.178], ["Al", "2c", 0, 0.5, 0], ["O", "4g", 0.217, 0.176, 0], ["O", "8h", 0.2412, 0.6632, 0.1566]], "relaxed_in": "r²SCAN", "starting_structure": "a calculated one from the Alexandria database"}, "values": {"mean_charges_e": {"Pt": 1.75, "Al": 2.59, "O": -1.02}, "mean_basin_volumes_Å3": {"Pt": 12.2, "Al": 3.1, "O": 11.0}}, "ground_state": {"method": "r²SCAN", "program": "our DFT code", "energy_above_hull_meV_per_atom": 60, "magnetic_order": "ferromagnetic", "kind_of_order_is_decided_in_this_method": false}, "run_times": {"this_property": ["Our DFT code, r²SCAN single point with Bader charges (18 atoms, 448 k-points, spin-polarised): 31 s on 16 vCPUs (AMD EPYC)."]}}